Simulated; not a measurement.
{"formula": "YAg8Al4", "space_group": "I4/mmm", "property": "relaxed structure and formation energy", "method": {"name": "r²SCAN", "program": "dft", "known_error": "On alloys and other crystals with few anions or none in our tests, it missed measured formation enthalpies by 0.05 eV per atom and volumes by 1.5% on average. Its competing phases and elements may have used any of our builds. Put on one zero, their energies agreed within 0.13 meV per atom in nine of ten, but about one magnetic run in fifty ended in another state."}, "notes": ["A learned potential took the relaxation's first steps, and DFT finished it. No distortion of lower symmetry was looked for, except any that an order of spins or orbitals brings, so the crystal may be unstable against one.", "The hull is built from a list of measured and predicted phases of these elements, in the same method. Most of those were relaxed by a learned potential and then loosely by DFT, which in a few left the potential's cell as it was.", "In our tests the cohesive energies of 22 transition metals missed by 0.4 eV per atom on average, and a compound carries its elements' errors in proportion.", "The states at the Fermi level are averaged over about 0.1 eV.", "A label such as Ag1 counts that element's sites, in the structure's order.", "The formation energy is relative to hcp Y (ferromagnetic in r²SCAN, unlike the real metal; the moments lower that metal by about 40 meV per Y atom), fcc Ag and fcc Al.", "Our list of phases has no other structure of this formula, so none was compared."], "structure": {"cell": {"a": 9.229, "c": 5.357}, "sites": [["Y", "2a", 0, 0, 0], ["Ag", "8i", 0.3432, 0, 0], ["Ag", "8j", 0.2828, 0.5, 0], ["Al", "8f", 0.25, 0.25, 0.25]], "relaxed_in": "r²SCAN", "before_relaxation": {"source": "a calculated one from the Open Quantum Materials Database", "space_group": "I4/mmm", "cell": {"a": 9.29, "c": 5.369}, "sites": [["Y", "2a", 0, 0, 0], ["Ag", "8i", 0.3425, 0, 0], ["Ag", "8j", 0.2835, 0.5, 0], ["Al", "8f", 0.25, 0.25, 0.25]]}}, "values": {"formation_energy_eV_per_atom": -0.208, "energy_above_hull_meV_per_atom": 0, "cohesive_energy_eV_per_atom": 3.4, "band_gap_eV": 0.0, "states_at_fermi_level_per_eV_per_atom": 0.31, "unenhanced_sommerfeld_coefficient_mJ_per_K2_per_mol_of_atoms": 0.74, "density_g_per_cm3": 7.71, "volume_Å3_per_atom": 17.55, "magnetic_order": "none", "dimensions_of_bonding": 3, "is_polar": false, "nearest_neighbours_Å": {"Ag–Al": 2.68, "Al–Al": 2.68, "Y–Ag": 3.17}, "neighbours": {"Y": "12 Ag (4 at 3.17 and 8 at 3.35 Å) and 8 Al at 3.53 Å", "Ag1": "4 Al at 2.80 Å, 9 Ag (5 at 2.89 to 2.98 and 4 at 3.37 Å) and 1 Y at 3.17 Å", "Ag2": "4 Al at 2.68 Å, 6 Ag (2 at 2.83, 2 at 2.92 and 2 at 2.98 Å) and 2 Y at 3.35 Å [distorted icosahedron]", "Al": "2 Al at 2.68 Å, 8 Ag (4 at 2.68 and 4 at 2.80 Å) and 2 Y at 3.53 Å [icosahedron]"}, "lowest_mixture_of_other_formulas": [{"formula": "Ag4Al", "space_group": "P2_13", "share_of_atoms": 0.489, "formation_energy_eV_per_atom": -0.062, "structure_is_by_analogy": true}, {"formula": "Y2Ag5Al5", "space_group": "Pmmm", "share_of_atoms": 0.42, "formation_energy_eV_per_atom": -0.354, "structure_is_from": "OQMD"}, {"formula": "YAg7Al5", "space_group": "Imm2", "share_of_atoms": 0.091, "formation_energy_eV_per_atom": -0.209, "structure_is_from": "OQMD"}], "energy_above_that_mixture_meV_per_atom": -10}, "notes_on_the_results": {"notes": ["The relaxed crystal is itself among the listed phases, one from OQMD.", "No lower state came from starting with parallel spins."]}, "run_times": {"relaxation_and_ground_state": ["The learned potential PET-MAD, first guess at the structure, which DFT may not use (13 atoms): 10 s on 4 vCPUs (AMD EPYC).", "r²SCAN single point, 5 runs (13 atoms): from 11 s (45 k-points, spin-polarised) to 24 s (384 k-points) on 4 vCPUs (AMD EPYC), summing to 89 s.", "r²SCAN relaxation (13 atoms, 160 k-points, 6 steps): 9 s on 16 vCPUs (AMD EPYC).", "r²SCAN single point with band energies (13 atoms, 180 k-points, bands at 94 k-points): 9 s on 16 vCPUs (AMD EPYC).", "Together these used 11 vCPU-minutes."]}}